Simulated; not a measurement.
{"formula": "KNaTe", "space_group": "Pnma", "property": "point defect", "of": {"defect": "Ba on K's site"}, "method": {"name": "DD-RSH-CAM supercell at one k-point, with the atoms held where r²SCAN+rVV10 left them after a search in PBEsol, and corrected for its size", "program": "VASP 6.6.1, with our DFT code for the band gap and the permittivities, and pydefect 0.10.1 for the correction", "known_error": "Seventeen donors' levels were 0.19 eV from measured ones on average, but the six deeper than 0.1 eV were 0.4 off and the worst 1.7."}, "notes": ["Charges from +1 to −1 were calculated, in a supercell of 48 atoms whose images lie 12.5 Å apart. There, at one k-point, VASP relaxed eight defect structures with PBEsol, and then, with r²SCAN+rVV10, the best at each charge that the defect held. A relaxation stops, often at its first step in the second functional, once it is predicted to gain under 4 meV more in the first or 8 meV in the second, and that gain is counted. One that runs out of steps may have up to 50 meV left. The size correction (after Kumagai and Oba) uses a static permittivity of 7.4 to 8.1 by axis.", "A DX centre isn't ruled out, since the search has missed that deep state of charge −1 in other such donors. Only the nearest neighbours are listed, so longer bonds may be left out.", "A shallow level's depth isn't the hybrid's own, since the model takes its mass and permittivity from the study in r²SCAN.", "The remaining notes are on the crystal's structure and ground state.", "The gap in r²SCAN+rVV10 is typically 20 to 30% too narrow, by our tests.", "With spin–orbit coupling a gap in r²SCAN+rVV10 is usually too narrow, so it needn't be nearer the real one than the gap without."], "caution": "Some of these results are doubtful; see the notes after them.", "values": {"host_band_gap_eV": 3.8, "stable_charges": [1, 0], "further_charges_may_be_stable": true, "transition_levels": [{"charges": "+1/0", "above_valence_band_eV": 3.74, "below_conduction_band_eV": 0.06, "kind": "shallow donor"}]}, "structure": {"cell": {"a": 8.491, "b": 5.106, "c": 9.186}, "sites": [["K", "4c", 0.0113, 0.25, 0.1892], ["Na", "4c", 0.1473, 0.25, 0.5747], ["Te", "4c", 0.2767, 0.25, 0.8952]], "relaxed_in": "r²SCAN+rVV10", "starting_structure": "a measured one from the Crystallography Open Database"}, "ground_state": {"method": "r²SCAN+rVV10", "program": "our DFT code", "energy_above_hull_meV_per_atom": 0, "magnetic_order": "none"}, "notes_on_the_results": {"notes": ["VASP then ran DD-RSH-CAM on two of the defect's structures and on the perfect cell, with the atoms held. Those are the states that were stable in r²SCAN or might become so, and the hybrid hasn't tested any other charge. The valence-band top is the perfect cell's highest level, moved by r²SCAN's step from its k-point to the true top, and the gap of 3.8 eV is DD-RSH-CAM's by our DFT code. These values leave out spin–orbit coupling, which narrows the ground state's gap by 0.20 eV. DD-RSH-CAM's share of exact exchange falls from 100% at short range to 25% at long range, which is the inverse of the crystal's electronic permittivity, and is half way between at 0.4 Å.", "As the Fermi level rises through the gap, the defect's charge goes from +1 to 0. (+1/0) is shallow: no deeper state of its electron was found, and a hydrogen-like model with a calculated band mass of 0.24 free-electron masses binds it by roughly 0.055 eV. No negative state was found to be stable in the gap.", "Counting from the valence-band top, the study from r²SCAN+rVV10's energies, in HSE06's gap of 2.9 eV, has (+1/0) shallow, about 0.055 eV from its own band's edge by a hydrogen-like model.", "At a charge of +1, it has 6 Te at 3.49 to 4.18 Å and 6 Na at 3.70 to 4.10 Å, where K had 6 Te at 3.52 to 4.31 Å and 6 Na at 3.61 to 4.00 Å.", "In DD-RSH-CAM some of the charge is in a band at a charge of 0, so that state is left out.", "These further numbers aren't settled. A state at a charge of 0 isn't counted, since some of the charge is in a band. If it is counted, then by DD-RSH-CAM's own states, at +1 and 0, (+1/0) lies 0.01 eV inside the conduction band. The energy of so spread an electron depends on the cell. At its one k-point, the perfect crystal's lowest empty level lies 0.64 eV above the conduction-band bottom, and the electron gains up to 0.38 eV by exchange with itself.", "The remaining notes are on the crystal's structure and ground state.", "An estimate puts this formula's other structure higher. It rests on a stored DFT result in our DFT code's r²SCAN, shifted by a fit to the scale of our DFT code's r²SCAN+rVV10. Only the shift depends on a structure that a learned potential relaxed."]}, "run_times": {"this_property": ["Our DFT code, r²SCAN DFPT permittivity and Born charges with their ground state (12 atoms, 54 k-points, 360-point k-mesh for the field's response in a reduced basis): 4.0 min on 16 vCPUs (Intel Xeon).", "Our DFT code, RPA@r²SCAN dielectric matrix at one q-point with its ground state (12 atoms, 2 k-points, 1,661 empty bands, 150 eV screening cutoff): 56 s on 16 vCPUs (Intel Xeon).", "Our DFT code, DD-RSH-CAM single point (12 atoms, 45 k-points): 61 s on 16 vCPUs (AMD EPYC).", "Our DFT code, r²SCAN single point, 2 runs (12 atoms): 6 s (24 k-points) and 15 s (90 k-points) on 4 vCPUs (Intel Xeon).", "Our DFT code, r²SCAN single point with band energies (12 atoms, 24 k-points, bands at 54 k-points): 7 s on 16 vCPUs (Intel Xeon).", "Our DFT code, r²SCAN single point with band energies, 2 runs (12 atoms, bands at 4 k-points): 9 s (24 k-points) and 12 s (54 k-points) on 4 vCPUs (Intel Xeon).", "Our DFT code, HSE06 single point (12 atoms, 45 k-points): 58 s on 16 vCPUs (Intel Xeon).", "Our DFT code, r²SCAN DFPT Γ-point phonons, permittivity and Born charges with their ground state (12 atoms, 54 k-points, 360-point k-mesh for the field's response in a reduced basis): 7.0 min on 16 vCPUs (Intel Xeon).", "pydefect, finite-size charge corrections, 9 runs: 2 to 3 s each on 4 vCPUs (AMD EPYC), summing to 22 s.", "Its runs, timed or not, include those on the perfect crystal, and the semilocal search for the defect's structures."]}}